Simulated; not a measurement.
{"formula": "NaHF2", "space_group": "Pnnm", "property": "elastic stiffness", "method": {"name": "r²SCAN, from the stresses under strains of about 1% with the atoms relaxed, at 0 K", "program": "dft", "known_error": "In our tests of r²SCAN on semiconductors and insulators without moments, the bulk modulus was typically 6% from the measured one (167 crystals), and the shear modulus 4%, mostly too high (57)."}, "notes": ["The constants are the independent ones, in Voigt's notation, with x along a and y in the plane of a and b.", "The first three moduli are a polycrystal's, as Hill's means of Reuss's and Voigt's bounds, and they give the sound speeds and the Debye temperature. The hydrostatic bulk modulus is a single crystal's, in the limit of zero pressure. The minimum conductivity is Cahill's estimate of what vibrations alone would carry in the same solid fully disordered, at high temperature, and isn't the crystal's.", "An elastically stable crystal can still have unstable vibrations.", "The remaining notes are on the crystal's structure and ground state.", "The gap of a halide in r²SCAN is typically 25 to 35% too narrow, by our tests."], "structure": {"cell": {"a": 4.689, "b": 5.495, "c": 3.378}, "sites": [["Na", "2a", 0, 0, 0], ["H", "2c", 0, 0.5, 0], ["F", "4g", 0.1989, 0.3819, 0]], "relaxed_in": "r²SCAN", "starting_structure": "a calculated one from the Materials Cloud three-dimensional crystals database, as copied in the data set Massive Atomic Diversity"}, "values": {"bulk_modulus_GPa": 36.9, "shear_modulus_GPa": 15.2, "young_modulus_GPa": 40.1, "poisson_ratio": 0.32, "elastically_stable": true, "elastic_constants_GPa": {"C11": 64.1, "C12": 31.9, "C13": 27.4, "C22": 67.1, "C23": 18.5, "C33": 50.9, "C44": 8.7, "C55": 16.1, "C66": 20.5}, "density_g_per_cm3": 2.37, "hydrostatic_bulk_modulus_GPa": 36.2, "bulk_modulus_bounds_GPa": [36.2, 37.5], "shear_modulus_bounds_GPa": [14.4, 16.0], "universal_anisotropy_index": 0.59, "bulk_over_shear_modulus": 2.42, "young_moduli_along_x_y_z_GPa": [41.4, 50.6, 38.7], "linear_compressibilities_along_x_y_z_per_TPa": [5.57, 8.52, 13.6], "longitudinal_sound_speed_km_per_s": 4.92, "transverse_sound_speed_km_per_s": 2.54, "mean_sound_speed_km_per_s": 2.84, "debye_temperature_K": 382, "minimum_lattice_thermal_conductivity_W_per_m_K": 1.1}, "measured": ["Measured on NaHF2 (R-3m): density 2.14 g/cm³."], "ground_state": {"method": "r²SCAN", "program": "dft", "energy_above_hull_meV_per_atom": 0, "magnetic_order": "none"}, "run_times": {"this_property": ["r²SCAN relaxation in a fixed cell for the elastic constants, 3 runs (8 atoms, 210 k-points): from 6 s (3 steps) to 7 s (4 steps) on 16 vCPUs (AMD EPYC), summing to 19 s.", "r²SCAN relaxation in a fixed cell for the elastic constants, 4 runs (8 atoms, 210 k-points): from 7 s (1 step) to 16 s (4 steps) on 4 vCPUs (AMD EPYC), summing to 52 s.", "Together these used 8.5 vCPU-minutes."]}}